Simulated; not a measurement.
{"formula": "Sr2MnWO6", "space_group": "C2/m", "property": "band gap and magnetic moments under pressure", "method": {"name": "r²SCAN+U (U = 1.7 eV on Mn and 3 eV on W), from cells of slightly less and more volume with the shape and atoms relaxed, at 0 K", "program": "dft", "known_error": "In our tests of r²SCAN on nine mostly stiff crystals without moments, the gap's dE/d ln V was on average 1.0 eV from the measured one and its dE/dP 7 meV per GPa, though a soft crystal's error per GPa can be many times that, and those tests say nothing of a magnet's slopes."}, "notes": ["The slopes leave out spin–orbit coupling, which can change them.", "The remaining notes are on the crystal's structure and ground state.", "In our tests on oxides of divalent Mn or Ni, the gap in r²SCAN with a U was mostly too narrow, by up to 1.8 eV.", "r²SCAN+U can choose the wrong magnetic order, or give one to a crystal that really has none."], "values": {"gap_slope_with_pressure_meV_per_GPa": -50.1, "gap_slope_with_log_volume_eV": 6.97, "least_direct_gap_slope_with_log_volume_eV": 7.04, "log_moment_slope_with_log_volume": 0.11, "hydrostatic_bulk_modulus_GPa": 139}, "structure": {"cell": {"a": 9.806, "b": 5.662, "c": 5.727, "beta": 125.37}, "sites": [["Sr", "4i", 0.2498, 0, 0.7434], ["Mn", "2a", 0, 0, 0], ["W", "2d", 0, 0.5, 0.5], ["O", "4i", 0.2655, 0, 0.1947], ["O", "8j", 0.0382, 0.2618, 0.3047]], "relaxed_in": "r²SCAN+U (U = 1.7 eV on Mn and 3 eV on W)", "starting_structure": "a calculated one from the Alexandria database"}, "ground_state": {"method": "r²SCAN+U", "program": "dft", "energy_above_hull_meV_per_atom": 0, "band_gap_eV": 2.2, "band_gap_with_spin_orbit_eV": 2.16, "magnetic_order": "antiferromagnetic"}, "notes_on_the_results": {"notes": ["With 2% less and more volume (steps of 0.02 in ln V), and the shape and atoms relaxed, in the same magnetic order, the pressure changes by +2.91 and −2.66 GPa, which is a bulk modulus of 139 GPa. Each 1% of volume changes a by 0.33%, b by 0.36% and c by 0.26%, and the angles too.", "The r²SCAN+U gap changes by −143 meV when squeezed and by +136 meV when stretched, so dE/d ln V is 6.97 eV and dE/dP is −50.1 meV per GPa.", "The least direct gap changes by −142 meV when squeezed and by +140 meV when stretched, so its dE/d ln V is 7.04 eV and its dE/dP is −50.6 meV per GPa.", "The integral of the spin density's size, which is 0.49 μB per atom, changes by −0.24% when squeezed and by +0.22% when stretched, so d ln m/d ln V is 0.11."]}, "run_times": {"this_property": ["r²SCAN+U relaxation in a fixed cell, 9 runs (20 atoms, 168 k-points, spin-polarised): from 39 s (2 steps) to 88 s (5 steps) on 16 vCPUs (AMD EPYC), summing to 9.6 min.", "r²SCAN+U single point with band energies, 3 runs (20 atoms, 168 k-points, bands at 96 k-points, spin-polarised): 39 to 47 s each on 16 vCPUs (AMD EPYC), summing to 2.1 min.", "Together these used 3.1 vCPU-hours."]}}